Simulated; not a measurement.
{"material": "Ti(0001) on C(111) (diamond structure)", "family": "metal films on ceramics with which they would react", "design": {"metal": "Ti(0001)", "substrate": "diamond(111)"}, "interface": "Ti(0001) on C(111) (diamond structure)", "metal_structure": "hcp", "model": "A clean film on a clean face, at 0 K. It is strained to a common cell with at least six of its atoms to a layer, and never to a smaller one or a multiple of that, even where the two lattices match, so it usually meets the face at many different sites. The work of adhesion is the work to part them, or twice the metal's surface energy if that is less. The contact angle follows from it by the Young–Dupré equation.", "method": "r²SCAN+rVV10 with PAW at 450 eV, in the DFT code. The learned potential PET-MAD searched for the face's reconstruction and the film's placing, and DFT relaxed the lowest that it found, with the ceramic's lower half held and the film's outer layers rigid. There is no dipole correction. The ceramic's surface energy is for a slab 32 Å thick, with four times the layers of the one under the film and all its atoms free, by r²SCAN+rVV10, with its own PAW datasets and a smooth cutoff centred on 450 eV, with a dipole correction and 0.05 eV of smearing. A slab half as thick gives the same within 1%. Each material's crystal, the ceramic's surface energy, the metal's and an insulator's band edges were calculated once beforehand, and aren't among this design's timed runs. The crystals and edges are from the DFT code, and a surface energy whose method isn't given above is from the DFT code.", "check_against_measurements": {"summary": "This method failed its check. On 45 pairs that would react, changes in the work of adhesion were 1.3 J/m² from those of liquid drops, mostly read at second hand, where 0.45 was allowed and predicting none gives 0.94. Under half of the large changes had the right sign. The drops' works were divided by 0.78, for temperature. A real drop lies on the products of its reaction, while this film lies on the unreacted crystal. The angle was not scored, and the height and any barrier are unchecked.", "properties": {}}, "caution": "Some of these results are doubtful; see the notes after them.", "work_of_adhesion_J_per_m2": 3.53, "work_to_part_J_per_m2": 3.53, "work_to_part_before_sides_relax_J_per_m2": 5.17, "work_to_part_by_PET_MAD_J_per_m2": 2.99, "given_back_as_sides_relax_J_per_m2": {"film": 0.23, "ceramic": 1.42}, "contact_angle_degrees": 62, "metal_surface_energy_J_per_m2": 2.4, "ceramic_surface_energy_mean_of_both_faces_J_per_m2": 4.15, "first_layer_above_highest_ceramic_atom_angstrom": 1.75, "first_layer_to_nearest_ceramic_atom": {"Ti–C": {"least_angstrom": 2.01, "mean_angstrom": 2.21, "film_atoms": 9, "film_atoms_near_the_least": 7, "near_means_within_angstrom": 0.35}}, "in_the_top_angstrom_of_a_cell_of_the_bare_face": "4 C", "area_angstrom2": 65.8, "film_principal_strains": [0.0488, -0.0614], "angle_as_laid_between_film_shortest_in_plane_bond_and_face_shortest_repeat_degrees": 19.1, "k_mesh": [4, 3, 1], "electron_barrier_with_HSE06_edges_eV": 3.98, "ceramic_HSE06_gap_on_its_mesh_eV": 5.34, "barrier_range_over_the_middle_atoms_eV": 0.36, "barrier_definition": "The bulk's HSE06 conduction edge, lined up on the electrostatic potential at the slab's middle atoms, less the slab's r²SCAN+rVV10 Fermi level. The range is the span of those atoms' line-ups. That span is between single sites of a thin, relaxed slab, and isn't the mean's error. In 173 test designs the innermost atoms alone moved the mean by at most about 0.25 eV.", "bulk_HSE06_and_r2SCAN_edges_seconds_on_16_CPUs": 7, "structure_relaxed_by_PET_MAD": {"cell_angstrom": [[3.774, 6.537, 0.0], [-6.29, 6.537, 0.0], [0.0, 0.0, 27.13]], "elements": ["C", "C", "C", "C", "C", "C", "C", "C", "C", "C", "C", "C", "C", "C", "C", "C", "C", "C", "C", "C", "C", "C", "C", "C", "C", "C", "C", "C", "C", "C", "C", "C", "C", "C", "C", "C", "C", "C", "C", "C", "C", "C", "C", "C", "C", "C", "C", "C", "C", "C", "C", "C", "C", "C", "C", "C", "C", "C", "C", "C", "C", "C", "C", "C", "C", "C", "C", "C", "C", "C", "C", "C", "C", "C", "C", "C", "C", "C", "C", "C", "C", "C", "C", "C", "C", "C", "C", "C", "C", "C", "C", "C", "C", "C", "C", "C", "Ti", "Ti", "Ti", "Ti", "Ti", "Ti", "Ti", "Ti", "Ti", "Ti", "Ti", "Ti", "Ti", "Ti", "Ti", "Ti", "Ti", "Ti", "Ti", "Ti", "Ti", "Ti", "Ti", "Ti", "Ti", "Ti", "Ti", "Ti", "Ti", "Ti", "Ti", "Ti", "Ti", "Ti", "Ti", "Ti"], "positions_angstrom": [[0.572, 5.48, 5.502], [1.83, 7.659, 5.502], [-0.686, 3.302, 5.502], [-3.202, 7.659, 5.502], [-1.944, 9.838, 5.502], [-4.46, 5.48, 5.502], [-3.106, 11.962, 6.195], [-5.622, 7.604, 6.195], [-4.364, 9.783, 6.195], [-0.59, 7.604, 6.195], [-3.106, 3.247, 6.195], [-1.848, 5.425, 6.195], [-0.653, 4.736, 5.5], [0.605, 6.915, 5.5], [-1.911, 2.557, 5.5], [-4.427, 6.915, 5.5], [-3.169, 9.094, 5.5], [-1.911, 11.272, 5.5], [1.758, 4.796, 6.2], [3.016, 6.975, 6.2], [0.5, 2.618, 6.2], [-2.016, 6.975, 6.2], [-0.758, 9.154, 6.2], [-3.274, 4.796, 6.2], [-1.32, 5.12, 7.734], [-0.063, 7.299, 7.734], [-2.578, 2.941, 7.734], [-5.094, 7.299, 7.734], [-3.836, 9.478, 7.734], [-2.578, 11.657, 7.734], [1.295, 5.063, 7.754], [2.553, 7.242, 7.754], [0.037, 2.884, 7.754], [-2.479, 7.242, 7.754], [-1.221, 9.421, 7.754], [-3.737, 5.063, 7.754], [-2.516, 4.358, 8.259], [-1.258, 6.537, 8.259], [-0.0, 8.715, 8.259], [0.0, 0.0, 8.259], [1.258, 2.179, 8.259], [2.516, 4.358, 8.259], [-0.0, 4.358, 8.259], [1.258, 6.537, 8.259], [-1.258, 2.179, 8.259], [-3.774, 6.537, 8.259], [-2.516, 8.715, 8.259], [-1.258, 10.894, 8.259], [-2.524, 4.362, 9.918], [-1.26, 6.536, 9.911], [-0.004, 8.717, 9.922], [-0.002, 0.004, 9.914], [1.253, 2.182, 9.907], [2.512, 4.36, 9.908], [-0.01, 4.36, 9.729], [1.255, 6.542, 9.733], [-1.267, 2.184, 9.742], [-3.784, 6.543, 9.745], [-2.524, 8.72, 9.746], [-1.269, 10.9, 9.744], [0.06, 5.776, 10.293], [1.307, 7.961, 10.317], [-1.217, 3.606, 10.321], [-3.73, 7.967, 10.324], [-2.471, 10.141, 10.32], [-4.988, 5.786, 10.328], [2.474, 5.841, 10.345], [-0.047, 1.484, 10.347], [1.204, 3.658, 10.329], [-1.305, 8.012, 10.357], [-0.054, 10.198, 10.354], [-2.567, 5.84, 10.348], [-0.526, 6.138, 12.638], [0.727, 8.335, 12.758], [-1.812, 3.998, 12.778], [-4.37, 8.305, 12.828], [-3.123, 10.455, 12.768], [-5.607, 6.125, 12.837], [1.985, 6.105, 11.825], [-0.524, 1.752, 11.831], [0.737, 3.928, 11.794], [-1.791, 8.3, 11.854], [-0.528, 10.475, 11.837], [-3.036, 6.122, 11.836], [-1.874, 5.506, 12.735], [-0.614, 7.639, 12.812], [-3.183, 3.33, 12.797], [-5.751, 7.65, 12.812], [-4.502, 9.825, 12.751], [-3.223, 11.963, 12.816], [0.549, 5.496, 11.77], [1.798, 7.688, 11.82], [-0.713, 3.325, 11.825], [-3.247, 7.671, 11.835], [-1.992, 9.853, 11.828], [-4.5, 5.504, 11.833], [3.359, 9.55, 14.441], [2.536, 6.792, 14.521], [5.904, 10.552, 14.756], [1.068, 11.377, 14.672], [0.28, 8.767, 14.787], [3.329, 12.666, 14.654], [-1.14, 13.806, 14.797], [-1.613, 11.041, 14.477], [1.348, 14.702, 14.334], [2.635, 10.896, 16.875], [2.136, 8.17, 16.853], [5.135, 11.978, 16.964], [0.558, 13.145, 16.888], [-0.166, 10.427, 17.021], [3.06, 13.905, 17.059], [4.72, 8.941, 16.93], [-2.319, 12.36, 16.885], [1.148, 15.976, 16.829], [3.043, 9.572, 19.316], [2.484, 6.667, 19.316], [5.699, 10.298, 19.316], [0.947, 11.751, 19.316], [0.388, 8.846, 19.316], [3.602, 12.477, 19.316], [-1.15, 13.93, 19.316], [-1.709, 11.025, 19.316], [1.506, 14.656, 19.316], [2.531, 11.267, 21.63], [1.972, 8.362, 21.63], [5.187, 11.993, 21.63], [0.434, 13.446, 21.63], [-0.125, 10.541, 21.63], [3.09, 14.172, 21.63], [4.628, 9.088, 21.63], [-2.221, 12.72, 21.63], [0.994, 16.351, 21.63]]}, "structure_relaxed_by_DFT": {"cell_angstrom": [[3.774, 6.537, 0.0], [-6.29, 6.537, 0.0], [0.0, 0.0, 27.13]], "elements": ["C", "C", "C", "C", "C", "C", "C", "C", "C", "C", "C", "C", "C", "C", "C", "C", "C", "C", "C", "C", "C", "C", "C", "C", "C", "C", "C", "C", "C", "C", "C", "C", "C", "C", "C", "C", "C", "C", "C", "C", "C", "C", "C", "C", "C", "C", "C", "C", "C", "C", "C", "C", "C", "C", "C", "C", "C", "C", "C", "C", "C", "C", "C", "C", "C", "C", "C", "C", "C", "C", "C", "C", "C", "C", "C", "C", "C", "C", "C", "C", "C", "C", "C", "C", "C", "C", "C", "C", "C", "C", "C", "C", "C", "C", "C", "C", "Ti", "Ti", "Ti", "Ti", "Ti", "Ti", "Ti", "Ti", "Ti", "Ti", "Ti", "Ti", "Ti", "Ti", "Ti", "Ti", "Ti", "Ti", "Ti", "Ti", "Ti", "Ti", "Ti", "Ti", "Ti", "Ti", "Ti", "Ti", "Ti", "Ti", "Ti", "Ti", "Ti", "Ti", "Ti", "Ti"], "positions_angstrom": [[0.572, 5.48, 5.502], [1.83, 7.659, 5.502], [-0.686, 3.302, 5.502], [-3.202, 7.659, 5.502], [-1.944, 9.838, 5.502], [-4.46, 5.48, 5.502], [-3.106, 11.962, 6.195], [-5.622, 7.604, 6.195], [-4.364, 9.783, 6.195], [-0.59, 7.604, 6.195], [-3.106, 3.247, 6.195], [-1.848, 5.425, 6.195], [-0.653, 4.736, 5.5], [0.605, 6.915, 5.5], [-1.911, 2.557, 5.5], [-4.427, 6.915, 5.5], [-3.169, 9.094, 5.5], [-1.911, 11.272, 5.5], [1.758, 4.796, 6.2], [3.016, 6.975, 6.2], [0.5, 2.618, 6.2], [-2.016, 6.975, 6.2], [-0.758, 9.154, 6.2], [-3.274, 4.796, 6.2], [-1.32, 5.12, 7.734], [-0.063, 7.299, 7.734], [-2.578, 2.941, 7.734], [-5.094, 7.299, 7.734], [-3.836, 9.478, 7.734], [-2.578, 11.657, 7.734], [1.295, 5.063, 7.754], [2.553, 7.242, 7.754], [0.037, 2.884, 7.754], [-2.479, 7.242, 7.754], [-1.221, 9.421, 7.754], [-3.737, 5.063, 7.754], [-2.516, 4.358, 8.259], [-1.258, 6.537, 8.259], [0.0, 8.715, 8.259], [0.0, 0.0, 8.259], [1.258, 2.179, 8.259], [2.516, 4.358, 8.259], [0.0, 4.358, 8.259], [1.258, 6.537, 8.259], [-1.258, 2.179, 8.259], [-3.774, 6.537, 8.259], [-2.516, 8.715, 8.259], [-1.258, 10.894, 8.259], [-2.523, 4.359, 9.911], [-1.258, 6.534, 9.908], [-0.002, 8.716, 9.914], [0.001, 0.0, 9.909], [1.255, 2.18, 9.903], [2.513, 4.358, 9.904], [-0.01, 4.359, 9.728], [1.256, 6.541, 9.732], [-1.267, 2.183, 9.74], [-3.785, 6.542, 9.74], [-2.525, 8.719, 9.743], [-1.269, 10.899, 9.741], [0.06, 5.776, 10.297], [1.308, 7.958, 10.316], [-1.216, 3.604, 10.315], [-3.73, 7.966, 10.317], [-2.472, 10.14, 10.319], [-4.987, 5.783, 10.324], [2.476, 5.837, 10.344], [-0.045, 1.479, 10.346], [1.205, 3.656, 10.331], [-1.306, 8.012, 10.351], [-0.054, 10.196, 10.349], [-2.568, 5.839, 10.346], [-0.523, 6.136, 12.645], [0.734, 8.323, 12.763], [-1.814, 3.989, 12.777], [-4.354, 8.298, 12.825], [-3.108, 10.45, 12.803], [-5.593, 6.118, 12.844], [2.0, 6.093, 11.828], [-0.517, 1.742, 11.837], [0.751, 3.922, 11.806], [-1.775, 8.292, 11.844], [-0.515, 10.466, 11.84], [-3.032, 6.114, 11.837], [-1.872, 5.503, 12.728], [-0.619, 7.646, 12.796], [-3.184, 3.32, 12.792], [-5.738, 7.64, 12.826], [-4.506, 9.822, 12.781], [-3.216, 11.965, 12.833], [0.561, 5.49, 11.786], [1.804, 7.677, 11.824], [-0.711, 3.321, 11.827], [-3.254, 7.67, 11.831], [-1.983, 9.849, 11.834], [-4.494, 5.499, 11.837], [3.382, 9.597, 14.415], [2.533, 6.789, 14.529], [5.926, 10.575, 14.774], [1.134, 11.346, 14.651], [0.24, 8.772, 14.775], [3.355, 12.73, 14.65], [-1.088, 13.847, 14.781], [-1.587, 11.084, 14.508], [1.348, 14.773, 14.231], [2.682, 10.978, 16.838], [2.128, 8.305, 16.75], [5.198, 12.055, 16.905], [0.594, 13.149, 16.795], [-0.138, 10.44, 16.948], [3.09, 13.953, 16.974], [4.733, 8.981, 16.868], [-2.271, 12.431, 16.818], [1.162, 15.979, 16.759], [3.101, 9.653, 19.248], [2.542, 6.748, 19.248], [5.756, 10.379, 19.248], [1.004, 11.832, 19.248], [0.445, 8.926, 19.248], [3.66, 12.558, 19.248], [-1.092, 14.01, 19.248], [-1.652, 11.105, 19.248], [1.563, 14.737, 19.248], [2.588, 11.347, 21.561], [2.029, 8.442, 21.561], [5.244, 12.074, 21.561], [0.492, 13.526, 21.561], [-0.067, 10.621, 21.561], [3.147, 14.252, 21.561], [4.685, 9.168, 21.561], [-2.164, 12.8, 21.561], [1.051, 16.431, 21.561]]}, "notes_on_the_results": {"warnings": ["The ceramic's top, from which the height is taken, is at its highest C, and 0.29 Å above the bare face's. Of the atoms in its outer 1 Å, 11 of 24 C have risen by 0.17 to 0.29 Å. The rest have kept their heights within 0.1 Å.", "The film lies on a thinner slab than the surface energy is for, and wasn't tried on a thicker one.", "By PET-MAD's energies of known phases, these two would react, by 0.99 eV an atom. This is their contact before any new phase has grown."]}, "run_times": ["search of a film's placings with PET-MAD (132 atoms): 50 s on 16 vCPUs (Intel Xeon).", "r²SCAN+rVV10 relaxation of a slab, 5 runs (36 to 132 atoms): 66 to 356 s each on 16 vCPUs (AMD EPYC, Intel Xeon).", "r²SCAN+rVV10 levels of a slab (132 atoms): 54 s on 16 vCPUs (AMD EPYC)."]}